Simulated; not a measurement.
{"formula": "Ba2LaMoO6", "space_group": "C2/m", "property": "Bader charges", "method": {"name": "r²SCAN+U (U = 2.7 eV on Mo), with Bader's analysis of the density", "program": "our DFT code", "known_error": "In our tests on over 100 crystals, our DFT code's and VASP's mean charges of an element differed by 0.01 e in the median, and by about 0.3 e at most, in perchlorates, where our DFT code's match a calculation with all the electrons."}, "notes": ["Sites are numbered by element in the order of the structure's list, and are given only where an element's atoms differ by 0.05 e or more.", "A Bader charge is not an oxidation state: in a salt it's usually smaller, and in an alloy it also counts how the atoms share the space.", "Our own script averages the atoms' charges, and gives any maximum of the density on a bond between two like atoms of a non-metal or metalloid to those atoms.", "The remaining notes are on the crystal's structure and ground state.", "The gap in r²SCAN+U may be too narrow, but a U on Mo or W can also open a gap in a crystal that is really a metal.", "r²SCAN+U can choose the wrong magnetic order, or give one to a crystal that really has none.", "A U can give moments to a compound with one d electron that really has none, as it does the metal SrVO₃, and VO₂, whose ions really pair."], "structure": {"cell": {"a": 10.435, "b": 6.107, "c": 6.168, "beta": 125.54}, "sites": [["Ba", "4i", 0.2471, 0, 0.7376], ["La", "2a", 0, 0, 0], ["Mo", "2d", 0, 0.5, 0.5], ["O", "4i", 0.2807, 0, 0.2126], ["O", "8j", 0.0385, 0.2666, 0.3105]], "relaxed_in": "r²SCAN+U (U = 2.7 eV on Mo)", "starting_structure": "a calculated one, made by putting other elements into a structure from the Materials Project or the Crystallography Open Database and relaxing it with the learned potential PET-OMat"}, "values": {"mean_charges_e": {"Ba": 1.58, "La": 2.08, "Mo": 2.66, "O": -1.32}, "charges_of_unlike_sites_e": {"O1": -1.28, "O2": -1.33}, "mean_basin_volumes_Å3": {"Ba": 23.6, "La": 17.7, "Mo": 9.3, "O": 14.3}}, "ground_state": {"method": "r²SCAN+U", "program": "our DFT code", "energy_above_hull_meV_per_atom": 16, "magnetic_order": "antiferromagnetic"}, "run_times": {"this_property": ["Our DFT code, r²SCAN+U single point with Bader charges (20 atoms, 108 k-points, spin-polarised): 56 s on 16 vCPUs (AMD EPYC)."]}}